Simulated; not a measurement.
{"formula": "Mn3S4", "space_group": "P-1", "property": "band gap", "method": {"name": "HSE06, without phonons or spin–orbit coupling", "program": "dft", "known_error": "In our tests on 44 magnetic insulators of 3d metals, HSE06 missed the measured gap, mostly an edge of absorption, by 0.7 eV on average, and was usually too wide."}, "notes": ["Whether the gap is direct is judged in the zone of the magnetic cell, which is twice as large as the crystal's primitive cell and folds its bands.", "HSE06 can hold up moments and open a false gap in a compound that is really a metal, as many with one d electron or a mixed valence are.", "The remaining notes are on the crystal's structure and ground state.", "r²SCAN can choose the wrong magnetic order, or give one to a crystal that really has none."], "caution": "The crystal's structure or ground state is in some doubt; see the notes after the results.", "structure": {"cell": {"a": 3.691, "b": 6.065, "c": 6.495, "alpha": 64.99, "beta": 76.34, "gamma": 83.9}, "sites": [["Mn", "1a", 0, 0, 0], ["Mn", "2i", 0.3117, 0.2893, 0.4636], ["S", "2i", 0.1131, 0.4489, 0.7448], ["S", "2i", 0.3915, 0.0335, 0.2641]], "relaxed_in": "r²SCAN", "starting_structure": "a calculated one from the Alexandria database"}, "values": {"band_gap_eV": 0.77, "gap_type": "indirect", "least_direct_gap_eV": 1.21}, "ground_state": {"method": "r²SCAN", "program": "dft", "energy_above_hull_meV_per_atom": 21, "band_gap_eV": 0.14, "magnetic_order": "antiferromagnetic"}, "notes_on_the_results": {"notes": ["The remaining notes are on the crystal's structure and ground state.", "The crystal's relaxation began in space group C2/m with 7 atoms in the primitive cell, and didn't keep that symmetry.", "Against the structure on which the magnetic orders were first compared, the lowest one's relaxation strains the crystal by up to 8.9% and shifts atoms by up to 0.16 Å.", "Calculated moments can open a gap as narrow as this crystal's in one that is really a metal, as r²SCAN's do in TaSe₂, though a real gap may also be wider."]}, "run_times": {"this_property": ["HSE06 single point with band energies, 2 runs (14 atoms, 36 k-points, bands at 9 k-points, spin-polarised): 33 to 56 s each on 16 vCPUs (AMD EPYC).", "PBEsol+U single point, 2 runs (14 atoms, 12 k-points, spin-polarised): 7 to 8 s each on 4 vCPUs (AMD EPYC).", "PBEsol+U search for the lowest filling of the orbitals (14 atoms, 12 k-points, spin-polarised, light settings): 6 s on 4 vCPUs (AMD EPYC).", "Together these used 25 vCPU-minutes."]}}